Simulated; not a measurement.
{"formula": "LaBi2O4I", "space_group": "P4/mmm", "property": "orbital make-up of the electronic states", "method": {"name": "r²SCAN, with Löwdin's projections of the states", "program": "our DFT code", "known_error": "In our tests on 61 crystals, our DFT code and VASP agreed within 0.05 eV on a centre and 1 point on a share nine times in ten, but another choice of orbitals often changes a share by 10 to 60% of itself, and typically moves a centre by 0.1 eV, or by 0.3 for an early metal's d and 0.7 for a metal's p."}, "notes": ["Our DFT code projects the states on free atoms' orbitals, made orthogonal by Löwdin's method, and our own script averages over energy, so counts and shares are approximate.", "A shell's centre is the mean energy of the middle 80% of its filled states, over all its element's atoms, and its marks are the means around their 10% and 90% points. Its count includes its share of the bonds, so a formally empty shell has one too.", "What a shell has below the lowest energy that is counted, as in the 2s bands of N, O and F, is left out, so its count can be short.", "Energies are from the valence-band top, and states are counted down to −12 eV, or −17 for Bi 6s. A shell may have gaps between its marks, so its centre is a mean and needn't be a level. Weight in a distant band can pull a mark far out, and the centre too.", "The shares of the highest filled and the lowest empty state are means over any states that are degenerate with them. Those within 0.3 eV can differ, since a flatter band nearby can outweigh that state.", "The rest of the states lies in shells that aren't named, such as most elements' outer s, or in no orbital, as between the atoms. Most metals' empty p shells aren't projected on, so their neighbours' counts and shares take in part of that weight.", "The d shell of La is wide enough to take in part of the neighbours' states, so its weight in the filled states can be too high.", "The f shell of La is empty in the free atom, so its count is mixed in from other states, and its weight in the filled states depends much on the projection.", "These states are calculated without spin–orbit coupling, which would split Bi 6p and I 5p.", "The remaining notes are on the crystal's structure and ground state.", "The gap in r²SCAN is typically 20 to 30% too narrow, by our tests.", "With spin–orbit coupling a gap in r²SCAN is usually too narrow, so it needn't be nearer the real one than the gap without."], "values": {"filled_shells": {"La 5d": {"electrons_per_atom": 1.1, "centre_eV": -2.9, "lower_mark_eV": -4.7, "upper_mark_eV": -1.3}, "La 4f": {"electrons_per_atom": 0.2, "centre_eV": -1.7, "lower_mark_eV": -3.8, "upper_mark_eV": -0.8}, "Bi 6s": {"electrons_per_atom": 1.7, "centre_eV": -8.65, "lower_mark_eV": -10.4, "upper_mark_eV": -1.6}, "Bi 6p": {"electrons_per_atom": 1.5, "centre_eV": -3.52, "lower_mark_eV": -5.1, "upper_mark_eV": -1.6}, "O 2p": {"electrons_per_atom": 4.9, "centre_eV": -2.32, "lower_mark_eV": -4.7, "upper_mark_eV": -1.0}, "I 5p": {"electrons_per_atom": 5.5, "centre_eV": -1.27, "lower_mark_eV": -3.2, "upper_mark_eV": -0.3}}, "shares_within_0.3_eV_of_the_valence_band_top_percent": {"I 5p": 78, "O 2p": 15, "Bi 6s": 4, "Bi 6p": 1, "the rest": 1}, "shares_within_0.3_eV_of_the_conduction_band_bottom_percent": {"Bi 6p": 75, "O 2p": 4, "I 5p": 4, "La 5d": 2, "Bi 6s": 1, "the rest": 14}, "shares_of_the_highest_filled_state_percent": {"I 5p": 98, "O 2p": 1, "the rest": 1}, "shares_of_the_lowest_empty_state_percent": {"Bi 6p": 79, "O 2p": 3, "La 5d": 2, "Bi 6s": 1, "the rest": 15}}, "structure": {"cell": {"a": 4.008, "c": 9.791}, "sites": [["La", "1a", 0, 0, 0], ["Bi", "2h", 0.5, 0.5, 0.2607], ["O", "4i", 0, 0.5, 0.1539], ["I", "1b", 0, 0, 0.5]], "relaxed_in": "r²SCAN", "starting_structure": "a measured one from the Crystallography Open Database"}, "ground_state": {"method": "r²SCAN", "program": "our DFT code", "energy_above_hull_meV_per_atom": 0, "magnetic_order": "none"}, "run_times": {"this_property": ["Our DFT code, r²SCAN single point with density of states (8 atoms, 108 k-points, 1,176-point k-mesh for the density of states): 9 s on 16 vCPUs (AMD EPYC)."]}}